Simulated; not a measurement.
{"formula": "SbAsTe3", "space_group": "Pnma", "property": "effective masses", "method": {"name": "r²SCAN+rVV10 without spin–orbit coupling or phonons, as the bare bands' conductivity masses, averaged over each edge's carriers at 300 K", "program": "The DFT code and BoltzTraP2 26.3.1", "known_error": "In our tests against HSE06 with spin–orbit coupling, r²SCAN's mean masses were 8% off for the electrons of 12 semiconductors and 13% off for the holes of nine, which were mostly too light."}, "notes": ["The layers lie in the ab plane.", "A carrier's mass is the harmonic mean over directions.", "The distance to the next band is the least at one k-point, among the states within 0.1 eV of the edge.", "Spin–orbit coupling on its heavy atoms can change the masses markedly.", "Coordinates of k are in the reciprocal axes of the conventional cell.", "The remaining notes are on the crystal's structure and ground state.", "Without spin–orbit coupling, a narrow gap in r²SCAN+rVV10 of a compound of Sb, Te, Hg or Tl can be too wide as well as too narrow.", "With spin–orbit coupling a gap in r²SCAN+rVV10 is usually too narrow, so it needn't be nearer the real one than the gap without."], "caution": "The crystal's structure or ground state is in some doubt; see the notes after the results.", "structure": {"cell": {"a": 11.629, "b": 4.144, "c": 13.36}, "sites": [["Sb", "4c", 0.1664, 0.25, 0.0345], ["As", "4c", 0.0434, 0.25, 0.6205], ["Te", "4c", 0.1413, 0.25, 0.442], ["Te", "4c", 0.3241, 0.25, 0.2055], ["Te", "4c", 0.464, 0.25, 0.6371]], "relaxed_in": "r²SCAN+rVV10", "starting_structure": "a calculated one from the Alexandria database"}, "values": {"electron_mass_mₑ": 0.25, "electron_masses_by_direction_mₑ": {"along b": 0.13, "along a": 0.39, "along c": 0.49}, "electron_mass_within_layers_mₑ": 0.2, "electron_density_of_states_mass_mₑ": 1.0, "effective_density_of_conduction_states_at_300_K_per_cm3": 2.6e+19, "conduction_bottom_at": "near k = (0.37, 0, 0.38)", "distance_to_the_next_conduction_band_eV": 0.0, "hole_mass_mₑ": 0.22, "hole_masses_by_direction_mₑ": {"along a": 0.12, "along b": 0.36, "along c": 0.37}, "hole_mass_within_layers_mₑ": 0.18, "hole_density_of_states_mass_mₑ": 0.35, "effective_density_of_valence_states_at_300_K_per_cm3": 5.3e+18, "valence_top_at": "near k = (0.28, 0, 0)", "distance_to_the_next_valence_band_eV": 0.29}, "ground_state": {"method": "r²SCAN+rVV10", "program": "dft", "energy_above_hull_meV_per_atom": 31, "magnetic_order": "none"}, "notes_on_the_results": {"notes": ["The remaining notes are on the crystal's structure and ground state.", "Another structure of this formula, one from Alexandria in space group Pnma too, whose strongest bonds, judged by their lengths, form chains, lies 20 meV per atom below the crystal.", "The ground state's band edges weren't searched for again with spin–orbit coupling, so its gap with that may be too wide."]}, "run_times": {"this_property": ["r²SCAN+rVV10 single point with band energies, 7 runs (20 atoms, 40 k-points): from 10 s (bands at 1 k-point) to 76 s (bands at 320 k-points) on 16 vCPUs (AMD EPYC), summing to 5.3 min.", "BoltzTraP2, band interpolation and Boltzmann transport (20 atoms, 9 bands, 621 irreducible k-points): 19 s on 4 vCPUs (Intel Xeon).", "Together these used 86 vCPU-minutes."]}}